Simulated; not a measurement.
{"formula": "Na2HPO4·H2O", "space_group": "P-1", "property": "effective masses", "method": {"name": "r²SCAN without spin–orbit coupling or phonons, as the bare bands' conductivity masses, averaged over each edge's carriers at 300 K", "program": "The DFT code and BoltzTraP2 26.3.1", "known_error": "We have no test on bands as narrow as its holes', whose masses depend strongly on the functional, and whose real carriers often hop as small polarons, while in our tests the electrons' masses of 12 semiconductors were 8% off HSE06's."}, "notes": ["A carrier's mass is the harmonic mean over directions.", "The distance to the next band is the least at one k-point, among the states within 0.1 eV of the edge.", "A density-of-states mass gives the effective density of states at 300 K, and can lie under the conductivity mass where a band isn't parabolic.", "Values are capped at 50 mₑ. A heavier mass is only rough, and the interpolation's noise can make it far too light.", "Coordinates of k are in the reciprocal axes of the conventional cell.", "The remaining notes are on the crystal's structure and ground state.", "The gap in r²SCAN is typically 20 to 30% too narrow, by our tests."], "values": {"electron_mass_mₑ": 0.51, "electron_masses_by_direction_mₑ": {"at 18° from the normal to the ab plane": 0.5, "at 21° from b": 0.51, "at 26° from a": 0.52}, "electron_density_of_states_mass_mₑ": 0.51, "effective_density_of_conduction_states_at_300_K_per_cm3": 9e+18, "conduction_bottom_at": "Γ", "distance_to_the_next_conduction_band_eV": 2.92, "hole_mass_mₑ": 34, "hole_masses_by_direction_mₑ": {"at 10° from [1−10]": 22, "at 19° from the normal to the ab plane": 29, "at 17° from [110]": "over 50"}, "hole_density_of_states_mass_mₑ": 25, "effective_density_of_valence_states_at_300_K_per_cm3": 3.2e+21, "valence_top_at": "near k = (0.19, 0.24, −0.21)", "distance_to_the_next_valence_band_eV": 0.0}, "structure": {"cell": {"a": 5.547, "b": 5.689, "c": 7.894, "alpha": 103.38, "beta": 107.89, "gamma": 102.33}, "sites": [["Na", "2i", 0.0166, 0.1647, 0.2147], ["Na", "2i", 0.2329, 0.7771, 0.4301], ["H", "2i", 0.2505, 0.3623, 0.9437], ["H", "2i", 0.3007, 0.7829, 0.1156], ["H", "2i", 0.4454, 0.0719, 0.1589], ["P", "2i", 0.3695, 0.4151, 0.7057], ["O", "2i", 0.2048, 0.2682, 0.8084], ["O", "2i", 0.2715, 0.9414, 0.0992], ["O", "2i", 0.2707, 0.6413, 0.6883], ["O", "2i", 0.3038, 0.2142, 0.5203], ["O", "2i", 0.3323, 0.5058, 0.1715]], "relaxed_in": "r²SCAN", "starting_structure": "a calculated one from the Materials Project"}, "ground_state": {"method": "r²SCAN", "program": "dft", "energy_above_hull_meV_per_atom": 0, "magnetic_order": "none"}, "notes_on_the_results": {"notes": ["The valence band comes within 0.02 eV of its top at Γ too.", "Holes, whose edge lies at a point near k = (0.19, 0.24, −0.21): 22.1 mₑ at 10° from [1−10], 29.4 at 19° from the normal to the ab plane and 110 at 17° from [110], with a harmonic mean of 33.9. Their band comes within 0.02 eV of that edge at Γ, where the gap counts as direct. Their density-of-states mass, with all bands and valleys, is 25.2 mₑ. At the edge's own wavevector, the next band lies 0.13 eV lower. Among the states within 0.1 eV of the edge, that vertical distance falls to zero."]}, "run_times": {"this_property": ["r²SCAN single point with band energies, 5 runs (22 atoms, 48 k-points): from 8 s (bands at 212 k-points) to 28 s (bands at 198 k-points) on 16 vCPUs, summing to 80 s.", "r²SCAN single point with band energies (22 atoms, 48 k-points, bands at 1 k-point): 10 s on 4 vCPUs (AMD EPYC).", "BoltzTraP2, band interpolation and Boltzmann transport (22 atoms, 6 bands, 510 irreducible k-points): 13 s on 4 vCPUs (AMD EPYC).", "Together these used 23 vCPU-minutes."]}}